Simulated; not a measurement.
{"material": "amorphous Al₁O₁.₀₉N₀.₂₇ on InGaAs₂", "family": "amorphous insulators on silicon, germanium and other cubic channels", "design": {"channel": "InGaAs2", "host": "Al", "guest": null, "share": 0.4, "nitrogen": 0.2}, "what": "one periodic stack of amorphous Al₁O₁.₀₉N₀.₂₇ and InGaAs₂(001), with two interfaces", "formula": "Al75Ga24In24As40N23O90", "method": "A stack is periodic, with two abrupt interfaces on InGaAs₂(001), and has no native oxide, interlayer, hydrogen or fixed charge. Both of the channel's faces end in Ga and In. The insulator has just enough extra anions to take the electrons of the faces' cut bonds. The channel is an unstrained, ordered cell of eight atoms, and not a random alloy. The insulator was melted and quenched between the faces by the learned potential PET-MAD, with every mass set to 25 u, under restraints that keep the channel whole, its back bonds free of anions, the anions apart and the film unpolarised. Then r²SCAN relaxed it for up to about eight steps at one k-point, with the channel's inner planes held, and lined up the two sides by the potentials at their atoms. The insulator's edges are medians over 6 cells of the glass alone, which PET-MAD quenched and r²SCAN relaxed. They are from PBE0 with 1/ε∞ of exact exchange, in one snapshot of PET-MAD's zero-point and 300 K vibrations. The channel's edges are HSE06's at r²SCAN's lattice, with the valence edge raised as spin–orbit coupling raises r²SCAN's. The code is our DFT code, but for the channel's lattice and spin–orbit shift and the glass's ε∞, which are VASP's.", "check_against_measurements": {"summary": "This method failed its check, against internal photoemission from one group on 12 channels and photoemission from seven groups on silicon. Between channels, a change in the insulator's conduction edge over the channel's valence edge was 0.68 eV off (root mean square), where 0.5 was allowed and predicting no change gives 0.70. A change of insulator was 0.69 eV off for electrons, against 0.64, and 0.87 for holes, against 0.92. Without silica, both were about twice as far off as predicting no change. Against internal photoemission, the conduction edges of insulators other than silica lay 0.5 eV too low on silicon, on average, and 0.5 eV too high on germanium. Barriers for holes were 0.7 eV too high on average, and Al₂O₃'s and HfO₂'s on silicon 0.9 to 2.3 eV too high. Nine of the alloy channels weren't compared, SiGe among them. The channel's gap, which the barrier for electrons subtracts, is unchecked, as are the density, the permittivity and the bonds.", "properties": {}}, "caveats": ["The potential feels no long-range field, and it sets where the ions near the interface end up, and so the interface's dipole. Melting eight pairs again in r²SCAN moved their mean barriers by up to 0.7 eV, and the standard errors leave that out.", "A stack has a gap if r²SCAN gives it over 0.3 eV at its one k-point. The others are averaged in, and the mean is unsound if they are the majority.", "By our own rule, a cell is partly crystallised if its cations' strongest Bragg peak is over half a perfect crystal's. Glassy ones have 0.15 to 0.4 of it, and some lie between.", "The hybrid's gaps of these glasses can miss those of real films by about 2 eV either way. Silica's is 9.9 eV against a measured 8.9 (Afanas'ev and Stesmans, 2000)."], "against_photoemission": "This very pair wasn't compared. In the check's Al₂O₃ on InGaAs₂, the insulator's conduction edge over the channel's valence edge is 0.27 eV below one group's measured value, and the barrier for holes is 1.33 eV above what follows from that group's gap of the insulator. Nitrogen moves the valence edge, and this design may miss by another amount.", "this_stack": {"electron_barrier_ev": 2.611, "hole_barrier_ev": 2.787, "r2scan_gap_at_one_k_point_ev": 0.805}, "mean_of_all_stacks": {"electron_barrier_ev": 2.731, "hole_barrier_ev": 2.672, "percent_with_a_gap": 90.0}, "partly_crystallised": false, "strongest_bragg_peak_of_the_cations": 0.153, "mean_atom_of_the_channel_faces": {"bonds_to_insulator_anions": 1.938, "bonds_to_insulator_cations": 0.25, "bonds_along_the_face": 0.0, "share_with_under_four_bonds": 0.25}, "largest_force_left_ev_angstrom": 0.491, "quench_ps": 14.1, "structure_from_learned_potential": {"lattice_angstrom": [[11.782, 0.0, 0.0], [0.0, 11.782, 0.0], [0.0, 0.0, 32.681]], "sites_fractional": [["Ga", 0.9946, 0.9939, 0.4407], ["In", 0.2487, 0.2434, 0.452], ["Ga", 0.0277, 0.549, 0.4561], ["In", 0.2423, 0.7406, 0.4474], ["Ga", 0.4783, 0.9668, 0.4283], ["In", 0.8415, 0.3075, 0.4594], ["Ga", 0.4873, 0.4546, 0.4501], ["In", 0.7127, 0.7476, 0.4655], ["As", 0.1127, 0.3782, 0.408], ["As", 0.3843, 0.1328, 0.3996], ["As", 0.1128, 0.8696, 0.4013], ["As", 0.3942, 0.6172, 0.409], ["As", 0.6343, 0.3596, 0.4101], ["As", 0.8911, 0.1431, 0.4062], ["As", 0.6271, 0.8554, 0.4013], ["As", 0.878, 0.6411, 0.4124], ["Ga", 0.0091, 0.2595, 0.3588], ["In", 0.2489, 0.0012, 0.3588], ["Ga", 0.9896, 0.7458, 0.3603], ["In", 0.2525, 0.4979, 0.3625], ["Ga", 0.5088, 0.2566, 0.3595], ["In", 0.7519, 0.0044, 0.3607], ["Ga", 0.4972, 0.7399, 0.3592], ["In", 0.7517, 0.505, 0.3641], ["As", 0.1151, 0.125, 0.3154], ["As", 0.385, 0.375, 0.3154], ["As", 0.1151, 0.625, 0.3154], ["As", 0.385, 0.875, 0.3154], ["As", 0.6151, 0.125, 0.3154], ["As", 0.885, 0.375, 0.3154], ["As", 0.6151, 0.625, 0.3154], ["As", 0.885, 0.875, 0.3154], ["Ga", 0.0, 0.0, 0.2704], ["In", 0.25, 0.25, 0.2704], ["Ga", 0.0, 0.5, 0.2704], ["In", 0.25, 0.75, 0.2704], ["Ga", 0.5, 0.0, 0.2704], ["In", 0.75, 0.25, 0.2704], ["Ga", 0.5, 0.5, 0.2704], ["In", 0.75, 0.75, 0.2704], ["As", 0.1151, 0.375, 0.2253], ["As", 0.385, 0.125, 0.2253], ["As", 0.1151, 0.875, 0.2253], ["As", 0.385, 0.625, 0.2253], ["As", 0.6151, 0.375, 0.2253], ["As", 0.885, 0.125, 0.2253], ["As", 0.6151, 0.875, 0.2253], ["As", 0.885, 0.625, 0.2253], ["Ga", 0.0, 0.25, 0.1802], ["In", 0.25, 0.0, 0.1802], ["Ga", 0.0, 0.75, 0.1802], ["In", 0.25, 0.5, 0.1802], ["Ga", 0.5, 0.25, 0.1802], ["In", 0.75, 0.0, 0.1802], ["Ga", 0.5, 0.75, 0.1802], ["In", 0.75, 0.5, 0.1802], ["As", 0.1151, 0.125, 0.1352], ["As", 0.385, 0.375, 0.1352], ["As", 0.1151, 0.625, 0.1352], ["As", 0.385, 0.875, 0.1352], ["As", 0.6151, 0.125, 0.1352], ["As", 0.885, 0.375, 0.1352], ["As", 0.6151, 0.625, 0.1352], ["As", 0.885, 0.875, 0.1352], ["Ga", 0.0015, 0.0035, 0.089], ["In", 0.2461, 0.251, 0.0893], ["Ga", 0.9993, 0.5075, 0.0913], ["In", 0.256, 0.7416, 0.088], ["Ga", 0.4914, 0.0054, 0.0926], ["In", 0.7482, 0.2542, 0.0886], ["Ga", 0.507, 0.496, 0.0879], ["In", 0.7458, 0.7529, 0.0893], ["As", 0.1318, 0.4037, 0.048], ["As", 0.3765, 0.1173, 0.0465], ["As", 0.1275, 0.8812, 0.0463], ["As", 0.3942, 0.6135, 0.0395], ["As", 0.6176, 0.3758, 0.0391], ["As", 0.8976, 0.1403, 0.0425], ["As", 0.6064, 0.8849, 0.0501], ["As", 0.8778, 0.6216, 0.0441], ["Ga", 0.0101, 0.2991, 0.0012], ["In", 0.2884, 0.9613, 0.995], ["Ga", 0.9965, 0.7601, 0.0082], ["In", 0.3001, 0.4593, 0.988], ["Ga", 0.4924, 0.2363, 0.9979], ["In", 0.7117, 0.0532, 0.0116], ["Ga", 0.4912, 0.7679, 0.0008], ["In", 0.8139, 0.4373, 0.9993], ["O", 0.4729, 0.2781, 0.8064], ["O", 0.2604, 0.0829, 0.9504], ["O", 0.6084, 0.7221, 0.9599], ["O", 0.469, 0.0264, 0.6433], ["N", 0.9151, 0.317, 0.7942], ["N", 0.1185, 0.318, 0.9601], ["Al", 0.1783, 0.5655, 0.7954], ["O", 0.7389, 0.0861, 0.5152], ["O", 0.6928, 0.044, 0.8428], ["O", 0.2121, 0.3105, 0.8134], ["Al", 0.1656, 0.6215, 0.5378], ["O", 0.0567, 0.8367, 0.6182], ["Al", 0.8164, 0.3596, 0.5955], ["N", 0.9938, 0.8177, 0.9574], ["O", 0.3066, 0.1321, 0.5832], ["Al", 0.3319, 0.4195, 0.736], ["O", 0.5294, 0.8707, 0.585], ["N", 0.6225, 0.4447, 0.7516], ["O", 0.435, 0.3014, 0.7288], ["O", 0.2337, 0.7073, 0.5796], ["O", 0.2561, 0.3667, 0.6935], ["Al", 0.0385, 0.9419, 0.7891], ["O", 0.3632, 0.8936, 0.5378], ["Al", 0.9608, 0.5922, 0.5818], ["Al", 0.0416, 0.3923, 0.5342], ["O", 0.6281, 0.2618, 0.6724], ["O", 0.5337, 0.2264, 0.508], ["O", 0.7875, 0.5752, 0.6864], ["O", 0.9202, 0.0556, 0.9232], ["Al", 0.025, 0.2389, 0.6066], ["Al", 0.4168, 0.1522, 0.6669], ["O", 0.3018, 0.5457, 0.5354], ["Al", 0.3966, 0.9791, 0.8272], ["Al", 0.95, 0.5714, 0.6867], ["Al", 0.2707, 0.0666, 0.8924], ["Al", 0.9245, 0.3161, 0.693], ["O", 0.8341, 0.6112, 0.7651], ["O", 0.5196, 0.8601, 0.7286], ["N", 0.9457, 0.6884, 0.8768], ["Al", 0.7542, 0.9052, 0.6765], ["Al", 0.9116, 0.4741, 0.7824], ["N", 0.0448, 0.2006, 0.8506], ["O", 0.4955, 0.0765, 0.8012], ["Al", 0.4304, 0.8367, 0.9119], ["Al", 0.8909, 0.9237, 0.9422], ["O", 0.7193, 0.6058, 0.5089], ["Al", 0.8163, 0.4968, 0.5173], ["Al", 0.2092, 0.0628, 0.6172], ["Al", 0.3146, 0.2769, 0.6009], ["O", 0.1259, 0.8823, 0.7458], ["Al", 0.7199, 0.5604, 0.7346], ["O", 0.752, 0.7987, 0.7139], ["Al", 0.4248, 0.9798, 0.5921], ["Al", 0.5874, 0.1585, 0.838], ["O", 0.9343, 0.7037, 0.5503], ["Al", 0.4878, 0.1773, 0.7605], ["Al", 0.6956, 0.524, 0.8662], ["O", 0.9034, 0.8807, 0.7736], ["N", 0.0401, 0.5124, 0.811], ["O", 0.1306, 0.9993, 0.8906], ["Al", 0.42, 0.2938, 0.9032], ["O", 0.029, 0.5741, 0.9516], ["O", 0.7941, 0.8512, 0.9081], ["Al", 0.8709, 0.7562, 0.7452], ["Al", 0.8132, 0.7825, 0.5622], ["O", 0.6828, 0.6743, 0.8782], ["O", 0.8311, 0.1043, 0.7838], ["Al", 0.4778, 0.7987, 0.5411], ["O", 0.3577, 0.3814, 0.4684], ["Al", 0.958, 0.55, 0.8572], ["Al", 0.4966, 0.5639, 0.7587], ["O", 0.5227, 0.8761, 0.8268], ["O", 0.1957, 0.4675, 0.7542], ["O", 0.5151, 0.9989, 0.4833], ["N", 0.1334, 0.6414, 0.4839], ["N", 0.7237, 0.7121, 0.6018], ["Al", 0.9703, 0.9624, 0.6096], ["O", 0.6358, 0.208, 0.7504], ["O", 0.7424, 0.3673, 0.5081], ["Al", 0.8145, 0.9743, 0.8126], ["O", 0.3212, 0.5292, 0.6253], ["Al", 0.6795, 0.8483, 0.9427], ["Al", 0.5949, 0.0881, 0.5158], ["Al", 0.8113, 0.7516, 0.869], ["N", 0.3834, 0.3104, 0.9624], ["O", 0.3947, 0.465, 0.7869], ["O", 0.618, 0.8598, 0.6586], ["O", 0.6033, 0.6524, 0.7363], ["O", 0.9058, 0.2997, 0.6381], ["Al", 0.4353, 0.5818, 0.841], ["Al", 0.7755, 0.2445, 0.778], ["Al", 0.5633, 0.3608, 0.7091], ["O", 0.8218, 0.501, 0.8395], ["O", 0.9495, 0.9978, 0.836], ["O", 0.3997, 0.4123, 0.8696], ["Al", 0.1876, 0.8676, 0.8745], ["O", 0.3725, 0.3243, 0.554], ["O", 0.529, 0.4463, 0.6642], ["O", 0.467, 0.0934, 0.7143], ["Al", 0.961, 0.1649, 0.8029], ["N", 0.4352, 0.668, 0.8938], ["O", 0.1347, 0.8593, 0.8236], ["Al", 0.3006, 0.4082, 0.5169], ["Al", 0.5741, 0.6076, 0.5256], ["O", 0.4595, 0.6722, 0.7946], ["O", 0.3411, 0.8986, 0.4514], ["N", 0.5737, 0.9214, 0.9106], ["O", 0.5426, 0.7345, 0.4977], ["N", 0.3375, 0.9216, 0.8791], ["Al", 0.4022, 0.1804, 0.5375], ["O", 0.9451, 0.4496, 0.7238], ["O", 0.3124, 0.121, 0.4989], ["O", 0.399, 0.546, 0.7165], ["Al", 0.6373, 0.9106, 0.8576], ["Al", 0.5628, 0.0759, 0.9246], ["Al", 0.2786, 0.6238, 0.8953], ["Al", 0.0949, 0.4535, 0.9314], ["Al", 0.0451, 0.3545, 0.8354], ["O", 0.3496, 0.8871, 0.7854], ["O", 0.2114, 0.7544, 0.6715], ["Al", 0.5928, 0.3481, 0.6289], ["O", 0.5163, 0.6805, 0.6586], ["N", 0.0904, 0.5142, 0.5705], ["O", 0.9515, 0.2982, 0.5639], ["O", 0.8696, 0.9314, 0.5719], ["Al", 0.2042, 0.8026, 0.6217], ["O", 0.6387, 0.494, 0.9152], ["O", 0.8847, 0.9059, 0.6528], ["O", 0.7713, 0.9192, 0.977], ["O", 0.7531, 0.8427, 0.8306], ["O", 0.7631, 0.8445, 0.5147], ["Al", 0.3526, 0.6091, 0.5805], ["Al", 0.537, 0.9741, 0.6895], ["N", 0.4936, 0.6586, 0.5714], ["O", 0.5767, 0.5071, 0.8323], ["Al", 0.3645, 0.98, 0.4954], ["N", 0.9458, 0.4458, 0.4908], ["O", 0.0285, 0.4332, 0.8836], ["Al", 0.6073, 0.3415, 0.5278], ["N", 0.0821, 0.5121, 0.6671], ["N", 0.5167, 0.1775, 0.8877], ["Al", 0.4301, 0.5566, 0.6644], ["Al", 0.0031, 0.0738, 0.8806], ["Al", 0.2202, 0.8251, 0.7822], ["Al", 0.8358, 0.9779, 0.5207], ["O", 0.7244, 0.4421, 0.629], ["O", 0.6537, 0.3125, 0.5793], ["O", 0.8487, 0.4941, 0.5707], ["O", 0.2647, 0.1327, 0.664], ["O", 0.5347, 0.4691, 0.509], ["Al", 0.1622, 0.4745, 0.6227], ["O", 0.175, 0.7348, 0.9013], ["O", 0.0651, 0.2768, 0.7014], ["O", 0.1987, 0.6877, 0.7629], ["Al", 0.578, 0.6302, 0.917], ["N", 0.5889, 0.1275, 0.9754], ["Al", 0.1847, 0.2555, 0.6712], ["O", 0.9597, 0.9881, 0.4926], ["Al", 0.5866, 0.3812, 0.8026], ["O", 0.273, 0.5884, 0.8402], ["O", 0.0829, 0.0912, 0.781], ["N", 0.0566, 0.088, 0.6137], ["O", 0.2792, 0.9305, 0.6131], ["N", 0.982, 0.7189, 0.7064], ["Al", 0.7632, 0.5876, 0.6318], ["O", 0.498, 0.077, 0.5581], ["O", 0.8235, 0.2418, 0.7192], ["Al", 0.4812, 0.8159, 0.7803], ["Al", 0.5978, 0.757, 0.6998], ["Al", 0.3512, 0.3567, 0.8234], ["O", 0.9196, 0.6367, 0.6323], ["O", 0.2854, 0.0847, 0.8335], ["Al", 0.1719, 0.165, 0.8187], ["Al", 0.1334, 0.7514, 0.7165], ["O", 0.6884, 0.0299, 0.6929], ["O", 0.2819, 0.2231, 0.8956], ["N", 0.1691, 0.3129, 0.6178], ["Al", 0.1159, 0.427, 0.7115], ["O", 0.6818, 0.2769, 0.8215], ["N", 0.3877, 0.8387, 0.967], ["Al", 0.0298, 0.7016, 0.923], ["Al", 0.7023, 0.171, 0.7044], ["O", 0.1683, 0.3405, 0.5121], ["Al", 0.5779, 0.7516, 0.6135], ["Al", 0.2433, 0.2323, 0.9484], ["O", 0.238, 0.5129, 0.9289], ["Al", 0.9631, 0.774, 0.6543], ["O", 0.4393, 0.2684, 0.6316]]}, "structure_after_r2scan": {"lattice_angstrom": [[11.782, 0.0, 0.0], [0.0, 11.782, 0.0], [0.0, 0.0, 32.681]], "sites_fractional": [["Ga", 0.9877, 0.9827, 0.4397], ["In", 0.2454, 0.2321, 0.4509], ["Ga", 0.0246, 0.5431, 0.4574], ["In", 0.249, 0.7398, 0.4555], ["Ga", 0.4821, 0.968, 0.4243], ["In", 0.8346, 0.3006, 0.4572], ["Ga", 0.4843, 0.4443, 0.4509], ["In", 0.7045, 0.7352, 0.4661], ["As", 0.1114, 0.374, 0.4085], ["As", 0.386, 0.1342, 0.3981], ["As", 0.1129, 0.8595, 0.4039], ["As", 0.3928, 0.614, 0.4115], ["As", 0.6342, 0.3553, 0.4098], ["As", 0.893, 0.139, 0.4057], ["As", 0.6299, 0.8502, 0.4007], ["As", 0.8766, 0.6386, 0.4134], ["Ga", 0.0095, 0.2585, 0.3585], ["In", 0.245, 0.9957, 0.3609], ["Ga", 0.9884, 0.7439, 0.3609], ["In", 0.2515, 0.4974, 0.3636], ["Ga", 0.5086, 0.2573, 0.3587], ["In", 0.7524, 0.003, 0.361], ["Ga", 0.4945, 0.7371, 0.36], ["In", 0.7519, 0.5042, 0.3646], ["As", 0.1151, 0.125, 0.3154], ["As", 0.385, 0.375, 0.3154], ["As", 0.1151, 0.625, 0.3154], ["As", 0.385, 0.875, 0.3154], ["As", 0.6151, 0.125, 0.3154], ["As", 0.885, 0.375, 0.3154], ["As", 0.6151, 0.625, 0.3154], ["As", 0.885, 0.875, 0.3154], ["Ga", 0.0, 0.0, 0.2704], ["In", 0.25, 0.25, 0.2704], ["Ga", 0.0, 0.5, 0.2704], ["In", 0.25, 0.75, 0.2704], ["Ga", 0.5, 0.0, 0.2704], ["In", 0.75, 0.25, 0.2704], ["Ga", 0.5, 0.5, 0.2704], ["In", 0.75, 0.75, 0.2704], ["As", 0.1151, 0.375, 0.2253], ["As", 0.385, 0.125, 0.2253], ["As", 0.1151, 0.875, 0.2253], ["As", 0.385, 0.625, 0.2253], ["As", 0.6151, 0.375, 0.2253], ["As", 0.885, 0.125, 0.2253], ["As", 0.6151, 0.875, 0.2253], ["As", 0.885, 0.625, 0.2253], ["Ga", 0.0, 0.25, 0.1802], ["In", 0.25, 0.0, 0.1802], ["Ga", 0.0, 0.75, 0.1802], ["In", 0.25, 0.5, 0.1802], ["Ga", 0.5, 0.25, 0.1802], ["In", 0.75, 0.0, 0.1802], ["Ga", 0.5, 0.75, 0.1802], ["In", 0.75, 0.5, 0.1802], ["As", 0.1151, 0.125, 0.1352], ["As", 0.385, 0.375, 0.1352], ["As", 0.1151, 0.625, 0.1352], ["As", 0.385, 0.875, 0.1352], ["As", 0.6151, 0.125, 0.1352], ["As", 0.885, 0.375, 0.1352], ["As", 0.6151, 0.625, 0.1352], ["As", 0.885, 0.875, 0.1352], ["Ga", 0.003, 0.0018, 0.0901], ["In", 0.2499, 0.2488, 0.0905], ["Ga", 0.9987, 0.5032, 0.0904], ["In", 0.2558, 0.7417, 0.0883], ["Ga", 0.493, 0.0038, 0.0926], ["In", 0.7522, 0.254, 0.0885], ["Ga", 0.5045, 0.4974, 0.0885], ["In", 0.7497, 0.748, 0.0889], ["As", 0.1405, 0.4047, 0.0483], ["As", 0.3739, 0.1126, 0.0462], ["As", 0.1248, 0.8798, 0.0462], ["As", 0.394, 0.613, 0.0393], ["As", 0.6081, 0.3663, 0.0392], ["As", 0.8999, 0.1379, 0.0421], ["As", 0.6102, 0.8834, 0.0508], ["As", 0.8767, 0.6155, 0.0393], ["Ga", 0.0361, 0.2739, 0.0066], ["In", 0.2836, 0.9561, 0.9941], ["Ga", 0.9951, 0.7604, 0.0069], ["In", 0.3041, 0.4564, 0.9872], ["Ga", 0.4877, 0.226, 0.9967], ["In", 0.7124, 0.0509, 0.0114], ["Ga", 0.4919, 0.7705, 0.0029], ["In", 0.7331, 0.4917, 0.9868], ["O", 0.4912, 0.2669, 0.8083], ["O", 0.2619, 0.0772, 0.949], ["O", 0.6126, 0.7186, 0.9624], ["O", 0.4671, 0.0164, 0.6456], ["N", 0.9095, 0.3047, 0.7942], ["N", 0.1122, 0.3042, 0.959], ["Al", 0.1728, 0.5511, 0.7974], ["O", 0.7278, 0.0683, 0.518], ["O", 0.6914, 0.0346, 0.8412], ["O", 0.2522, 0.2774, 0.7963], ["Al", 0.1633, 0.6063, 0.539], ["O", 0.0539, 0.8216, 0.6187], ["Al", 0.8105, 0.3434, 0.5954], ["N", 0.9974, 0.8166, 0.9561], ["O", 0.302, 0.1167, 0.5845], ["Al", 0.3223, 0.3935, 0.7419], ["O", 0.4922, 0.844, 0.5842], ["N", 0.6231, 0.431, 0.7536], ["O", 0.4347, 0.2859, 0.7313], ["O", 0.2329, 0.6883, 0.5819], ["O", 0.2515, 0.3447, 0.697], ["Al", 0.0374, 0.9304, 0.7881], ["O", 0.3346, 0.8341, 0.5172], ["Al", 0.9541, 0.5767, 0.5817], ["Al", 0.0363, 0.3772, 0.5331], ["O", 0.6213, 0.2466, 0.6743], ["O", 0.5257, 0.205, 0.5105], ["O", 0.7861, 0.5568, 0.6868], ["O", 0.9193, 0.0536, 0.9204], ["Al", 0.02, 0.223, 0.6062], ["Al", 0.4123, 0.1411, 0.6698], ["O", 0.2961, 0.5268, 0.5366], ["Al", 0.393, 0.9653, 0.8275], ["Al", 0.9475, 0.557, 0.6862], ["Al", 0.2682, 0.0584, 0.891], ["Al", 0.9201, 0.3033, 0.692], ["O", 0.8321, 0.5964, 0.7657], ["O", 0.5158, 0.8443, 0.7298], ["N", 0.9453, 0.6826, 0.8768], ["Al", 0.7463, 0.8876, 0.6754], ["Al", 0.9171, 0.4595, 0.7792], ["N", 0.054, 0.1948, 0.8468], ["O", 0.4892, 0.0652, 0.803], ["Al", 0.4282, 0.8314, 0.9129], ["Al", 0.8932, 0.9219, 0.9407], ["O", 0.716, 0.5881, 0.5079], ["Al", 0.8118, 0.4799, 0.5174], ["Al", 0.2024, 0.048, 0.6176], ["Al", 0.3107, 0.2621, 0.602], ["O", 0.1253, 0.8684, 0.7461], ["Al", 0.717, 0.5474, 0.7348], ["O", 0.7471, 0.7819, 0.7132], ["Al", 0.4189, 0.9693, 0.5976], ["Al", 0.5869, 0.151, 0.8377], ["O", 0.9233, 0.6872, 0.5506], ["Al", 0.4873, 0.1634, 0.762], ["Al", 0.6976, 0.5157, 0.8721], ["O", 0.9023, 0.8665, 0.7738], ["N", 0.0346, 0.4956, 0.8136], ["O", 0.1286, 0.9905, 0.8909], ["Al", 0.4183, 0.2836, 0.9034], ["O", 0.0269, 0.5688, 0.9525], ["O", 0.7946, 0.845, 0.9084], ["Al", 0.8673, 0.7435, 0.7449], ["Al", 0.8036, 0.7662, 0.5633], ["O", 0.6811, 0.6654, 0.8807], ["O", 0.8336, 0.0904, 0.7812], ["Al", 0.4559, 0.7693, 0.538], ["O", 0.3544, 0.3695, 0.4681], ["Al", 0.9535, 0.5426, 0.8591], ["Al", 0.4922, 0.5472, 0.7589], ["O", 0.5218, 0.8638, 0.8273], ["O", 0.1879, 0.4573, 0.7552], ["O", 0.5095, 0.9807, 0.4814], ["N", 0.1308, 0.6327, 0.4857], ["N", 0.7122, 0.6974, 0.6029], ["Al", 0.9651, 0.9462, 0.6095], ["O", 0.6359, 0.1872, 0.752], ["O", 0.7394, 0.348, 0.5089], ["Al", 0.8136, 0.9643, 0.8119], ["O", 0.3159, 0.5057, 0.6264], ["Al", 0.6819, 0.8461, 0.9437], ["Al", 0.5846, 0.0658, 0.5162], ["Al", 0.8103, 0.7445, 0.8698], ["N", 0.3811, 0.3046, 0.9612], ["O", 0.3977, 0.4538, 0.7906], ["O", 0.6073, 0.8455, 0.6583], ["O", 0.5961, 0.6337, 0.7336], ["O", 0.9001, 0.2829, 0.6376], ["Al", 0.4311, 0.5575, 0.8416], ["Al", 0.7746, 0.2291, 0.7775], ["Al", 0.559, 0.3487, 0.7107], ["O", 0.8193, 0.4844, 0.8469], ["O", 0.9497, 0.995, 0.8343], ["O", 0.3966, 0.4011, 0.8694], ["Al", 0.1856, 0.8591, 0.8749], ["O", 0.3638, 0.304, 0.5538], ["O", 0.5265, 0.4325, 0.6654], ["O", 0.4625, 0.0784, 0.7164], ["Al", 0.9632, 0.1511, 0.8007], ["N", 0.433, 0.6557, 0.8959], ["O", 0.1311, 0.8496, 0.8242], ["Al", 0.2961, 0.3911, 0.5169], ["Al", 0.5726, 0.5869, 0.5257], ["O", 0.4655, 0.6543, 0.7965], ["O", 0.339, 0.9038, 0.4398], ["N", 0.5736, 0.9137, 0.9107], ["O", 0.5374, 0.711, 0.4969], ["N", 0.3355, 0.9118, 0.8796], ["Al", 0.3901, 0.1584, 0.5375], ["O", 0.9456, 0.436, 0.724], ["O", 0.3045, 0.0995, 0.4978], ["O", 0.3923, 0.5208, 0.7188], ["Al", 0.636, 0.9027, 0.8572], ["Al", 0.5628, 0.0689, 0.9244], ["Al", 0.2761, 0.6148, 0.8958], ["Al", 0.089, 0.445, 0.9331], ["Al", 0.0094, 0.3424, 0.8394], ["O", 0.3475, 0.8684, 0.7867], ["O", 0.2112, 0.7417, 0.6727], ["Al", 0.5897, 0.3329, 0.6304], ["O", 0.5003, 0.6653, 0.6584], ["N", 0.084, 0.4987, 0.5705], ["O", 0.9481, 0.2831, 0.5634], ["O", 0.8642, 0.9144, 0.5719], ["Al", 0.2015, 0.7865, 0.6226], ["O", 0.6518, 0.4987, 0.9266], ["O", 0.8781, 0.8895, 0.6522], ["O", 0.7754, 0.9194, 0.9764], ["O", 0.7526, 0.8331, 0.8311], ["O", 0.7497, 0.8286, 0.5167], ["Al", 0.349, 0.5861, 0.582], ["Al", 0.5328, 0.9602, 0.6918], ["N", 0.4886, 0.6346, 0.5705], ["O", 0.5802, 0.4876, 0.8399], ["Al", 0.3581, 0.9596, 0.4894], ["N", 0.9411, 0.4341, 0.4901], ["O", 0.0131, 0.4214, 0.8872], ["Al", 0.604, 0.3198, 0.5285], ["N", 0.0773, 0.4943, 0.6668], ["N", 0.5183, 0.1717, 0.888], ["Al", 0.4207, 0.5367, 0.6666], ["Al", 0.0066, 0.0692, 0.8788], ["Al", 0.2164, 0.8101, 0.7834], ["Al", 0.8252, 0.9603, 0.5214], ["O", 0.7199, 0.4268, 0.6292], ["O", 0.6496, 0.2941, 0.5805], ["O", 0.8427, 0.4776, 0.5708], ["O", 0.2606, 0.1164, 0.6644], ["O", 0.5327, 0.448, 0.5098], ["Al", 0.1552, 0.4568, 0.6223], ["O", 0.1745, 0.7267, 0.9018], ["O", 0.0582, 0.2607, 0.7014], ["O", 0.1912, 0.6733, 0.7646], ["Al", 0.5742, 0.6332, 0.9191], ["N", 0.5913, 0.1241, 0.9744], ["Al", 0.179, 0.2382, 0.6724], ["O", 0.9426, 0.9694, 0.4902], ["Al", 0.6019, 0.3718, 0.806], ["O", 0.2696, 0.5782, 0.8412], ["O", 0.0833, 0.0781, 0.7786], ["N", 0.0509, 0.0722, 0.613], ["O", 0.2743, 0.9159, 0.6115], ["N", 0.9793, 0.7044, 0.7063], ["Al", 0.7574, 0.573, 0.6324], ["O", 0.4803, 0.0451, 0.5559], ["O", 0.8176, 0.2332, 0.7189], ["Al", 0.4798, 0.7988, 0.7819], ["Al", 0.5873, 0.7412, 0.6986], ["Al", 0.3644, 0.3343, 0.823], ["O", 0.914, 0.6228, 0.6322], ["O", 0.2792, 0.0681, 0.8335], ["Al", 0.1784, 0.1561, 0.8127], ["Al", 0.1306, 0.7377, 0.7171], ["O", 0.6845, 0.0144, 0.6927], ["O", 0.2808, 0.2159, 0.8937], ["N", 0.164, 0.2957, 0.6186], ["Al", 0.1138, 0.4119, 0.7117], ["O", 0.6927, 0.2627, 0.823], ["N", 0.389, 0.8357, 0.9679], ["Al", 0.0292, 0.6957, 0.923], ["Al", 0.6993, 0.1553, 0.7052], ["O", 0.163, 0.326, 0.5109], ["Al", 0.5625, 0.7308, 0.612], ["Al", 0.2413, 0.2257, 0.9466], ["O", 0.2331, 0.503, 0.929], ["Al", 0.9584, 0.7597, 0.6544], ["O", 0.4345, 0.2535, 0.6329]]}, "definitions": "The barrier for holes is the channel's valence edge less the insulator's, and that for electrons is the insulator's conduction edge less the channel's. By our own rule, the glass's valence edge passes over one filled level for every 20 anions, which in oxides usually puts it 0.2 to 0.7 eV under the highest, and with nitrogen can put it further. Its conduction edge passes over up to as many empty levels that are spread over fewer than ten atoms.", "run_times": ["r²SCAN and HSE06 on the channel's crystal in our DFT code (8 atoms): 279 s on 16 vCPUs (AMD EPYC).", "melt, quench and vibrations of the glass with PET-MAD, 6 runs (130 atoms): 1,934 to 3,005 s each on 4 vCPUs (AMD EPYC).", "r²SCAN relaxation of the glass in our DFT code, 6 runs (130 atoms): 76 to 394 s each on 16 vCPUs (AMD EPYC, Intel Xeon).", "levels of the glass in our DFT code, once with HSE06 and twice with dielectric-dependent PBE0, 6 runs (130 atoms): 138 to 437 s each on 16 vCPUs (AMD EPYC, Intel Xeon).", "melt and quench of the insulator on the channel with PET-MAD, 10 runs (276 atoms): 1,224 to 3,676 s each on 16 vCPUs (AMD EPYC).", "r²SCAN relaxation of the stack in our DFT code, 10 runs (276 atoms): 191 to 1,202 s each on 16 vCPUs (AMD EPYC, Intel Xeon)."]}